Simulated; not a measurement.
{"formula": "Li2Sn3Br8", "space_group": "C2/m", "property": "electric field gradients and quadrupole couplings", "method": {"name": "r²SCAN+rVV10", "program": "dft", "known_error": "In our tests on 74 crystals, 83 quadrupole couplings of various elements lay typically 10% from the measured ones, and within 25% four times in five, though small ones can be far off."}, "notes": ["The gradients are for atoms at rest. Vzz is the tensor's principal value of largest size. A coupling is the size of eQVzz/h, for the isotope's tabulated quadrupole moment Q (Stone, IAEA, INDC(NDS)-0833, 2021). A site's number counts its element's sites in the structure's order.", "Spin–orbit coupling is left out, which can move the gradients at and beside Sn. In our tests it moved some heavy elements' by next to nothing, and Bi's in Bi₂Se₃ by over half.", "The remaining notes are on the crystal's structure and ground state.", "The gap of a halide in r²SCAN+rVV10 is typically 25 to 35% too narrow, by our tests."], "caution": "Some of these results are doubtful; see the notes after them.", "values": {"sites": {"Li": {"Vzz_1e21_V_per_m2": 0.057, "asymmetry": 0.6, "isotope": "7Li", "quadrupole_coupling_size_MHz": 0.055, "highest_NQR_line_MHz": 0.029}, "Sn1": {"Vzz_1e21_V_per_m2": 2.36, "asymmetry": 0.99}, "Sn2": {"Vzz_1e21_V_per_m2": -2.3, "asymmetry": 0.91}, "Br1": {"Vzz_1e21_V_per_m2": 5.73, "asymmetry": 0.07, "Vzz_axis": "along a", "isotope": "79Br", "quadrupole_coupling_size_MHz": 42.8, "highest_NQR_line_MHz": 21.4}, "Br2": {"Vzz_1e21_V_per_m2": -16.5, "asymmetry": 0.32, "Vzz_axis": "at 53° to its shortest bond (to Li)", "isotope": "79Br", "quadrupole_coupling_size_MHz": 123, "highest_NQR_line_MHz": 62.7}, "Br3": {"Vzz_1e21_V_per_m2": -13.9, "asymmetry": 0.21, "Vzz_axis": "at 60° to its shortest bond (to Li)", "isotope": "79Br", "quadrupole_coupling_size_MHz": 103, "highest_NQR_line_MHz": 52.1}}}, "structure": {"cell": {"a": 13.878, "b": 8.561, "c": 7.361, "beta": 110.79}, "sites": [["Li", "4i", 0.3365, 0, 0.8914], ["Sn", "2a", 0, 0, 0], ["Sn", "4h", 0, 0.2604, 0.5], ["Br", "4i", 0.1363, 0, 0.7631], ["Br", "4i", 0.3697, 0, 0.2584], ["Br", "8j", 0.1276, 0.2507, 0.2523]], "relaxed_in": "r²SCAN+rVV10", "starting_structure": "a calculated one from the Alexandria database"}, "ground_state": {"method": "r²SCAN+rVV10", "program": "dft", "energy_above_hull_meV_per_atom": 58, "magnetic_order": "none"}, "notes_on_the_results": {"notes": ["By Löwdin's projections, Br1's p orbital along the axis of Vzz holds 1.79 electrons, and the two across it 1.82 each on average; Br2's p orbital along the axis of Vzz holds 1.93 electrons, and the two across it 1.75 each on average; Br3's p orbital along the axis of Vzz holds 1.93 electrons, and the two across it 1.77 each on average. These counts move charge from anions to cations, so they compare only between sites with like neighbours, and to about 0.03 electron. In our tests an imbalance of under 0.2 electron followed the gradient poorly.", "Where the asymmetry is near 1, Vzz's sign and axis say little."]}, "run_times": {"this_property": ["r²SCAN+rVV10 single point with electric field gradients (13 atoms, 105 k-points): 17 s on 16 vCPUs (Intel Xeon).", "r²SCAN+rVV10 single point (13 atoms, 105 k-points): 17 s on 16 vCPUs (Intel Xeon).", "Together these used 9.1 vCPU-minutes."]}}